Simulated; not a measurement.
{"material": "amorphous SiO₂/largely crystalline HfO₂ with an oxide layer of Mg, at 3.6×10¹⁴ cations/cm²", "family": "thinner and thicker dipole layers between amorphous silica and largely crystalline hafnia", "design": {"dopant": "Mg", "codopant": null, "share": 50, "cations": 4}, "added_cations_1e14_per_cm2": {"Mg": 3.63}, "method": "Learned potentials made this structure. NEP89 quenched the two films, and PET-MAD relaxed them, and then, with every mass set to 25 u, melted the middle of the stack at 5000 K, held it at 3200 K for 4.5 ps, cooled it to 1400 K in 9 ps and then to 100 K, and relaxed it. r²SCAN at 500 eV (PAW, Γ point, dipole correction) then relaxed it for up to 12 steps, towards 0.12 eV/Å. Atoms tagged 0 stayed where the potentials put them, and those tagged 2 moved as one body. The undoped stacks' and crystalline oxides' values were calculated beforehand in the DFT code, with the same PAW files. A threshold shift is the vacuum step of a blank, which is the same stack with a layer of HfO₂, less this stack's. The blank's layer has as many cations as this one. What HSE06 adds to the blank is taken from a blank with eight. No cell was tested for whether bonds still join the silica to the hafnia.", "check_against_measurements": "At this dose the method failed its check. With La, Al and Y, mean shifts from the blank were 0.165 V off, where predicting no shift gives 0.166, though the three came out in the measured order. From the stack with no layer, which wasn't the check's zero, they were 0.05 V off. The measured values were interpolated or scaled from other doses, and the other elements and quantities are unchecked at this one. Measured with Mg alone, in other stacks: −0.2 V (Ritzenthaler et al., ICICDT 2015) and −0.5 V (Sato et al., VLSI Symposium 2008), both at unknown doses.", "limits": "There is no silicon channel, gate metal or fixed charge, and the layer was put at the interface by hand. The potentials have no explicit long-range electrostatics. PET-MAD's energies favour large dipoles more than r²SCAN's do, so it probably exaggerates differences between layers. The slab's free faces can set its gap. The melt's height is fixed by an assumed volume for each oxide, which the added thickness mostly repeats.", "note": "This is one small glass. Its step scatters from glass to glass by 0.6 to 1.2 V, depending on the layer, so only the mean of many is a prediction. A state's shares are as the DFT code divides it among the atoms, and another division would give other shares.", "zero_of_the_shifts": "The blank only adds HfO₂ to HfO₂, which should shift nothing, yet its vacuum step lies 0.21 ± 0.05 V from that of the stack with no layer, for an unknown cause. So the zero of these shifts is unsure by about that much, and those from the blank were mostly more negative than the measured ones.", "threshold_shift_of_all_cells_V": {"mean": -0.235, "standard_error": 0.078, "cells": 127, "mean_from_the_stack_with_no_layer": -0.021}, "r2SCAN": {"vacuum_step_hafnia_less_silica_eV": -1.196, "slab_gap_eV": 4.505, "highest_filled_state_shares": {"O": 0.95, "Si": 0.0, "Hf": 0.05, "Mg": 0.0}, "lowest_empty_state_shares": {"O": 0.43, "Si": 0.0, "Hf": 0.55, "Mg": 0.02}, "threshold_shift_V": -0.471, "largest_force_left_eV_per_angstrom": 1.071, "dopants": {"Mg": {"effective_coordination_number": 4.25, "oxygen_bond_angstrom": 2.01, "share_of_its_oxygens_on_Si": 0.5, "share_of_its_oxygens_on_Hf": 0.64}}, "Si_O_Si_bridges": 43, "oxygens_on_one_Si": 10, "O_O_bonds": 0}, "structure_from_the_learned_potentials": {"cell_angstrom": [10.5, 10.5, 27.0], "elements": "O O O Si O O Si O O Si Si Si O O Si Si O Si O Si O Si Si Si O O Si O Si O O O Si Si O O Si O O Si O O Si O O O O O O O O O O Si O Si Si O O Si O O O O O O O O Si O O O O O O O Hf Hf Hf Hf Hf Hf O Hf O Hf O O O O Hf O Hf O O O Hf O O Hf O O O O O O Hf Hf O O O O Hf Hf O O O O O O O O O O Hf O O O O O Hf Hf Hf Hf O Hf O Hf O O O O O Hf O O Mg O Mg O Mg Mg", "tags": "10010000100000111011110111110010001010000100001011110011000110000111010121122221211111121222112222112211111121212121211121222121221122221212122111111111", "positions_angstrom": [[0.716, 9.454, 16.08], [1.394, 6.51, 7.338], [8.62, 4.161, 5.08], [0.55, 6.718, 11.037], [8.257, 10.079, 8.62], [5.277, 7.773, 5.552], [3.845, 8.242, 6.12], [9.301, 0.424, 6.519], [5.324, 8.093, 10.193], [4.896, 7.31, 8.831], [1.675, 0.043, 8.706], [8.517, 4.153, 8.208], [9.757, 8.275, 7.252], [2.667, 0.768, 7.669], [8.231, 10.468, 10.25], [7.147, 2.57, 11.002], [2.658, 1.839, 11.916], [6.628, 7.547, 6.406], [4.213, 5.982, 9.562], [3.428, 0.854, 10.901], [4.142, 1.794, 9.804], [5.976, 10.196, 12.449], [4.367, 3.67, 6.123], [5.905, 7.407, 11.546], [9.403, 9.616, 10.954], [2.04, 6.036, 11.111], [8.324, 5.333, 11.064], [1.016, 6.909, 16.079], [2.022, 5.938, 5.955], [6.277, 7.185, 7.973], [6.838, 10.166, 11.029], [3.202, 4.806, 5.989], [3.911, 0.792, 6.658], [8.727, 9.536, 7.17], [6.442, 2.795, 9.525], [3.847, 7.892, 7.724], [10.071, 9.215, 12.391], [3.892, 2.138, 5.7], [4.679, 3.568, 7.712], [0.535, 7.675, 8.058], [0.061, 2.708, 6.249], [7.775, 3.933, 11.658], [7.195, 4.681, 5.751], [7.486, 8.92, 6.338], [1.434, 8.998, 8.302], [0.747, 5.16, 5.238], [6.4, 0.084, 13.953], [3.81, 9.864, 5.878], [0.15, 7.082, 9.514], [8.379, 1.545, 10.694], [6.075, 8.51, 12.691], [5.041, 4.309, 13.833], [7.202, 4.192, 7.289], [10.064, 4.243, 5.9], [9.817, 5.752, 11.563], [3.586, 5.569, 11.024], [5.148, 2.332, 8.641], [7.341, 6.294, 5.689], [0.371, 0.977, 8.505], [4.835, 5.896, 13.982], [2.315, 10.438, 10.179], [2.702, 7.331, 5.366], [9.688, 4.899, 7.351], [8.979, 2.593, 8.325], [5.714, 4.137, 5.273], [0.64, 8.011, 11.994], [3.804, 4.089, 11.505], [8.347, 5.074, 9.486], [9.943, 1.676, 7.373], [7.233, 6.518, 11.364], [5.21, 1.019, 7.654], [4.431, 10.5, 11.893], [9.95, 0.915, 21.92], [8.275, 4.551, 16.336], [8.702, 7.185, 15.918], [1.201, 3.308, 19.904], [2.953, 4.725, 20.385], [1.201, 2.062, 21.492], [8.206, 7.307, 21.495], [9.93, 5.681, 16.723], [6.453, 4.726, 20.384], [8.196, 3.118, 17.776], [1.175, 1.508, 16.209], [6.528, 0.588, 16.43], [9.087, 8.509, 13.475], [3.227, 0.839, 16.258], [6.48, 9.791, 18.206], [8.212, 8.556, 19.912], [4.672, 4.814, 16.449], [1.202, 5.836, 20.104], [9.954, 9.971, 20.398], [1.204, 8.557, 19.912], [1.237, 3.019, 17.79], [1.122, 4.384, 16.274], [9.957, 8.604, 21.874], [2.952, 8.605, 21.868], [8.202, 2.06, 21.49], [2.95, 3.358, 21.86], [4.953, 1.929, 16.139], [8.18, 8.306, 17.713], [9.951, 3.356, 21.865], [4.701, 0.587, 20.101], [9.906, 9.736, 18.248], [9.949, 7.183, 18.124], [3.08, 2.04, 17.846], [3.099, 7.278, 17.563], [4.72, 8.552, 17.799], [2.794, 5.643, 16.422], [4.704, 5.84, 20.097], [3.396, 6.259, 14.567], [6.45, 3.357, 21.856], [2.86, 4.501, 18.247], [2.95, 9.974, 20.394], [4.33, 2.738, 12.95], [2.957, 6.163, 21.913], [9.99, 4.434, 18.31], [8.204, 0.583, 20.105], [9.97, 1.949, 18.074], [0.329, 10.396, 13.136], [8.277, 1.686, 16.17], [2.952, 0.917, 21.916], [6.513, 4.467, 18.279], [1.2, 0.585, 20.107], [4.699, 3.313, 19.901], [6.452, 9.974, 20.393], [6.516, 1.947, 17.989], [6.454, 6.163, 21.912], [4.654, 6.423, 12.17], [8.208, 3.308, 19.903], [8.205, 5.836, 20.101], [9.915, 0.513, 16.653], [4.833, 3.281, 17.763], [4.7, 2.063, 21.486], [4.705, 7.309, 21.491], [9.953, 6.161, 21.917], [9.954, 4.723, 20.389], [6.022, 2.088, 12.075], [1.204, 7.308, 21.496], [8.127, 9.649, 16.167], [6.455, 8.605, 21.865], [2.849, 9.749, 18.145], [4.703, 8.562, 19.909], [6.45, 0.916, 21.914], [1.205, 8.366, 17.717], [6.356, 7.345, 17.476], [3.195, 1.636, 14.364], [1.592, 1.197, 13.395], [4.708, 9.834, 16.243], [10.298, 8.115, 14.975], [6.126, 6.613, 14.6], [6.552, 5.646, 16.439], [7.374, 8.276, 14.445]]}, "structure_after_r2SCAN": {"cell_angstrom": [10.5, 10.5, 27.0], "elements": "O O O Si O O Si O O Si Si Si O O Si Si O Si O Si O Si Si Si O O Si O Si O O O Si Si O O Si O O Si O O Si O O O O O O O O O O Si O Si Si O O Si O O O O O O O O Si O O O O O O O Hf Hf Hf Hf Hf Hf O Hf O Hf O O O O Hf O Hf O O O Hf O O Hf O O O O O O Hf Hf O O O O Hf Hf O O O O O O O O O O Hf O O O O O Hf Hf Hf Hf O Hf O Hf O O O O O Hf O O Mg O Mg O Mg Mg", "tags": "10010000100000111011110111110010001010000100001011110011000110000111010121122221211111121222112222112211111121212121211121222121221122221212122111111111", "positions_angstrom": [[0.841, 10.405, 15.958], [1.394, 6.51, 7.338], [8.62, 4.161, 5.08], [0.53, 6.684, 10.983], [8.257, 10.079, 8.62], [5.277, 7.773, 5.552], [3.845, 8.242, 6.12], [9.301, 0.424, 6.519], [5.297, 8.168, 10.134], [4.896, 7.31, 8.831], [1.675, 0.043, 8.706], [8.517, 4.153, 8.208], [9.757, 8.275, 7.252], [2.667, 0.768, 7.669], [8.25, 10.565, 10.207], [7.124, 2.642, 11.006], [2.566, 1.86, 11.84], [6.628, 7.547, 6.406], [4.196, 5.981, 9.483], [3.401, 0.897, 10.862], [4.118, 1.831, 9.782], [5.974, 10.287, 12.367], [4.367, 3.67, 6.123], [5.802, 7.437, 11.505], [9.535, 9.819, 10.843], [2.007, 6.013, 11.048], [8.267, 5.403, 11.05], [0.978, 7.814, 15.883], [2.022, 5.938, 5.955], [6.277, 7.185, 7.973], [6.864, 10.229, 10.971], [3.202, 4.806, 5.989], [3.911, 0.792, 6.658], [8.727, 9.536, 7.17], [6.434, 2.808, 9.517], [3.847, 7.892, 7.724], [10.07, 9.195, 12.241], [3.892, 2.138, 5.7], [4.679, 3.568, 7.712], [0.535, 7.675, 8.058], [0.061, 2.708, 6.249], [7.721, 4.007, 11.666], [7.195, 4.681, 5.751], [7.486, 8.92, 6.338], [1.434, 8.998, 8.302], [0.747, 5.16, 5.238], [6.48, 0.158, 13.852], [3.81, 9.864, 5.878], [0.097, 7.044, 9.47], [8.37, 1.634, 10.696], [5.971, 8.61, 12.589], [4.839, 4.442, 13.789], [7.202, 4.192, 7.289], [10.064, 4.243, 5.9], [9.771, 5.78, 11.552], [3.589, 5.624, 10.973], [5.148, 2.332, 8.641], [7.341, 6.294, 5.689], [0.371, 0.977, 8.505], [4.794, 5.962, 14.355], [2.32, 10.424, 10.172], [2.702, 7.331, 5.366], [9.688, 4.899, 7.351], [8.979, 2.593, 8.325], [5.714, 4.137, 5.273], [0.633, 8.029, 11.857], [3.759, 4.104, 11.371], [8.326, 5.072, 9.482], [9.943, 1.676, 7.373], [7.182, 6.592, 11.317], [5.21, 1.019, 7.654], [4.416, 10.601, 11.871], [9.961, 1.803, 21.73], [8.304, 5.345, 16.157], [8.577, 7.995, 15.802], [1.212, 4.196, 19.714], [2.964, 5.614, 20.195], [1.212, 2.951, 21.301], [8.218, 8.196, 21.305], [9.907, 6.543, 16.517], [6.464, 5.615, 20.194], [8.19, 3.95, 17.598], [1.19, 2.42, 16.158], [6.541, 1.341, 16.286], [8.954, 8.622, 13.235], [3.17, 1.536, 16.264], [6.529, 10.621, 18.015], [8.223, 9.445, 19.722], [4.676, 5.557, 16.105], [1.214, 6.724, 19.914], [9.965, 10.86, 20.208], [1.215, 9.445, 19.721], [1.233, 3.908, 17.622], [1.062, 5.25, 16.075], [9.968, 9.492, 21.684], [2.963, 9.494, 21.678], [8.213, 2.949, 21.3], [2.961, 4.246, 21.67], [4.902, 2.636, 16.001], [8.2, 9.165, 17.551], [9.962, 4.245, 21.675], [4.712, 1.475, 19.911], [9.985, 10.601, 18.104], [9.954, 8.058, 17.925], [3.078, 2.907, 17.755], [3.096, 8.151, 17.336], [4.748, 9.315, 17.638], [2.668, 6.514, 16.208], [4.715, 6.728, 19.906], [3.352, 6.734, 14.383], [6.461, 4.245, 21.665], [2.894, 5.394, 18.0], [2.961, 10.862, 20.204], [4.257, 2.862, 12.84], [2.968, 7.051, 21.723], [9.999, 5.333, 18.121], [8.215, 1.472, 19.915], [9.946, 2.84, 17.965], [0.336, 10.208, 13.274], [8.263, 2.523, 16.02], [2.963, 1.805, 21.726], [6.477, 5.3, 18.075], [1.211, 1.473, 19.916], [4.71, 4.202, 19.711], [6.463, 10.863, 20.203], [6.501, 2.772, 17.808], [6.465, 7.052, 21.722], [4.577, 6.478, 12.014], [8.219, 4.196, 19.713], [8.216, 6.725, 19.911], [9.939, 1.412, 16.558], [4.824, 4.045, 17.563], [4.712, 2.951, 21.295], [4.716, 8.198, 21.301], [9.964, 7.05, 21.727], [9.965, 5.611, 20.199], [5.992, 2.162, 12.071], [1.215, 8.197, 21.306], [8.339, 10.535, 16.08], [6.466, 9.494, 21.675], [2.853, 10.611, 18.002], [4.714, 9.45, 19.719], [6.461, 1.805, 21.724], [1.203, 9.23, 17.555], [6.358, 8.161, 17.324], [3.134, 1.802, 14.268], [1.663, 1.033, 13.315], [4.73, 10.59, 16.133], [10.211, 9.165, 14.802], [6.174, 6.796, 14.476], [6.639, 6.436, 16.397], [7.269, 8.461, 14.165]]}, "run_times": ["melt and quench of 2 cells with the learned potential PET-MAD, 64 runs (152 atoms): 2,771 to 5,399 s each on 4 vCPUs (AMD EPYC, Intel Xeon).", "r²SCAN relaxation, 128 runs (152 atoms): 72 to 537 s each on 16 vCPUs (AMD EPYC, Intel Xeon).", "HSE06 single point, 4 runs (152 atoms): 340 to 747 s each on 16 vCPUs (AMD EPYC, Intel Xeon)."]}